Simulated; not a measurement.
{"formula": "La6Bi3Sb2Te", "space_group": "C2/m", "property": "plasma frequency and Fermi velocity", "method": {"name": "r²SCAN+rVV10", "program": "The DFT code and BoltzTraP2 26.3.1", "known_error": "In our tests on 28 metals, its plasma frequencies missed the measured ones by 13% in the median and were mostly too high, most of all in the magnets Fe and FeSn, at 1.7 and 2.6 times the measured."}, "notes": ["BoltzTraP2 interpolated the bands from 162 irreducible k-points. The sums over the Fermi surface are at 300 K, without spin–orbit coupling. The plasma frequency is Drude's, unscreened. All electrons are taken to have one mean free path λ, which isn't calculated. Correlations that make electrons heavier are left out."], "values": {"plasma_frequency_eV": 2.59, "rms_fermi_velocity_1e5_m_per_s": 6.18, "resistivity_times_mean_free_path_1e-16_ohm_m2": 46.7, "lowest_plasma_frequency_eV": 2.27, "highest_plasma_frequency_eV": 2.8, "resistivity_times_mean_free_path_along_best_axis_1e-16_ohm_m2": 41.2, "resistivity_times_mean_free_path_along_worst_axis_1e-16_ohm_m2": 57.7}, "structure": {"cell": {"a": 20.228, "b": 4.646, "c": 9.282, "beta": 103.2}, "sites": [["La", "4i", 0.1681, 0, 0.0809], ["La", "4i", 0.1682, 0, 0.5874], ["La", "4i", 0.4986, 0, 0.2461], ["Bi", "2a", 0, 0, 0], ["Bi", "4i", 0.3347, 0, 0.6663], ["Sb", "4i", 0.3339, 0, 0.1679], ["Te", "2c", 0, 0, 0.5]], "relaxed_in": "r²SCAN+rVV10", "starting_structure": "a calculated one from the Alexandria database"}, "ground_state": {"method": "r²SCAN+rVV10", "program": "dft", "energy_above_hull_meV_per_atom": 4, "magnetic_order": "none"}, "notes_on_the_results": {"notes": ["The plasma frequency is 2.80 eV along b, 2.68 at 2° from the normal to the ab plane and 2.27 at 2° from a, with a root mean square of 2.59. On their own k-mesh, these sums have 0.24 states per eV and atom at the Fermi level.", "The resistivity times λ is 41.2 × 10⁻¹⁶ Ω m² along b, 44.2 normal to the ab plane and 57.7 along a, with a harmonic mean of 46.7."]}, "run_times": {"this_property": ["r²SCAN+rVV10 single point with band energies, 3 runs (12 atoms, 120 k-points): from 21 s (bands at 58 k-points) to 60 s (bands at 320 k-points) on 16 vCPUs (AMD EPYC), summing to 1.9 min.", "BoltzTraP2, band interpolation and Boltzmann transport, 2 runs (12 atoms, 3 bands): 2 s (58 irreducible k-points) and 3 s (162 irreducible k-points) on 4 vCPUs (AMD EPYC).", "Together these used 31 vCPU-minutes."]}}